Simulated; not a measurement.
{"step": "SiClF* → SiF* + Cl*", "face": "CoSi₂(111)", "about": "Part of a network of reactions for the thermal atomic layer deposition of CoSi2 on itself. The slab was cut from the crystal at rev-vdW-DF2's lattice (a = 5.349 Å), and is 10.7 Å thick, with its lowest 50% of atoms held and Si outermost. In rev-vdW-DF2 it had the lowest surface energy of 18 endings of 9 low-index faces that aren't polar, each in its smallest cell, at chemical potentials midway between those of the film's equilibria with its two neighbouring solids. In rev-vdW-DF2's tests of this slab with Cl, CO and an adatom, a finer k-mesh than the energies' moved an energy of adsorption by up to 0.02 eV (1.6%), a wider cell (where the site was the same) by 0.01 eV (1.2%), and more held layers by 0.09 eV (7.5%), where the percentages are of those energies' mean size.", "method": "Plane-wave PAW DFT in our DFT code. rev-vdW-DF2 made the structures and vibrations, from starts that learned potentials proposed, and r²SCAN+rVV10, optB88-vdW and RPBE are single points on those structures. optB88-vdW is close kin to rev-vdW-DF2, so their agreement shows little, and RPBE has no dispersion, so it binds large fragments too weakly. A star marks what is adsorbed. Each fragment is alone in its cell on a clean face, where a film that grows is crowded and rough. Energies are electronic, with no zero-point energy unless they say so. The slab is Co36Si72, with its lowest 54 atoms held, in a cell of 1.12 nm² by 27.5 Å, with a dipole correction. Its k-mesh is 2×2 shifted for structures and 3×3 shifted for energies, which are extrapolated from a Gaussian smearing of 0.2 eV. Each energy had a search for lower electronic states. rev-vdW-DF2's also tested for a magnet, and the other methods have spin only where it found one. Wavenumbers are with the slab held still, so by the reduced mass the stretch of a bond to one of its atoms is too low, by up to about half where that atom is much the lighter. Reactants and products are each at their lowest found, and apart, from runs that aren't among those timed here. Atoms count as bonded within 1.22 times the sum of their covalent radii plus 0.1 Å, and hollows of different stacking aren't told apart.", "search": "The learned potential PET-MAD began 18 scans and 40 guesses with the bonds half made, and refined the lowest, which it also tried at 24 other places. Another learned potential climbed from 32 copies of the lowest tops. DFT tried 3 of the lowest paths, and a lower one may exist. Moves between sites and conformers are taken to be faster than the step. One calculator jumped between all these structures, which is the likely cause of any warning on its trajectory's energy.", "known_errors": ["Against 15 barriers of small molecules on Ru, Rh, Ir and NiAl, derived from measurements (three are those of functionals that match molecular beams, one of them RPBE), the mean absolute error was 0.41 eV (46% of the mean size) in rev-vdW-DF2, 0.50 (55%) in r²SCAN+rVV10, 0.35 (39%) in optB88-vdW and 0.16 (18%) in RPBE. On average rev-vdW-DF2 put the 7 from the gas 0.56 eV (77%) too low, the 5 splittings on the surface 0.29 eV (31%) too low and the 3 recombinations 0.28 eV (22%) too high. In rev-vdW-DF2, 29 differences between them of over 0.2 eV (0.87 on average) were 58% off, and 86% had the right sign. So rev-vdW-DF2 missed our pass mark (0.2 eV and 25%, with differences under 50% off and 85% right in sign). RPBE met it. Trends between faces are barely tested. No measured case had a halogen, a precursor or a large ligand, or was on Mo or a silicide.", "A random 162 steps were searched again on PET-MAD alone, about three times as hard and from another seed. In rev-vdW-DF2 its top was over 0.1 eV lower (about 14% of a typical barrier) in 24, and that much higher in 11. Only 10 of the lower ones were converged saddles that lead to the products, and those were at most 0.5 eV lower.", "As a test of the program alone, VASP made r²SCAN+rVV10 single points on the same structures for 1099 steps of smaller fragments without spin. Its barriers differed from our DFT code's by a mean 0.004 eV (0.6% of their mean size), and by at most 0.03."], "outcome": "The top is a saddle that was converged on DFT's forces, with a negative curvature along its mode. DFT relaxations from its two sides gave the structures before and after it. Those could stop at 0.05 eV/Å, so either may be a shelf and no true minimum.", "top_above_the_reactants_eV": {"rev-vdW-DF2": 0.8, "r²SCAN+rVV10": 0.9, "optB88-vdW": 0.83, "RPBE": 0.9, "range": "0.10 eV, 12% of their mean size (0.10 eV without RPBE)"}, "reaction_energy_eV": {"rev-vdW-DF2": 0.09, "r²SCAN+rVV10": -0.16, "optB88-vdW": 0.26, "RPBE": 0.04, "range": "0.42 eV, 305% of their mean size (0.42 eV without RPBE)", "signs": "differ"}, "rates": {"about": "By transition-state theory, at kT/h over the highest in free energy of the top and the two sides, with no tunnelling, diffusion or count of equivalent paths. Where two fragments meet, a constant is per site, and is to be multiplied by both coverages. The adsorbate's atoms vibrate harmonically on a rigid slab, with imaginary modes and those under 50 cm⁻¹ raised to that, which understates the entropy of what is loosely bound.", "°C": [200, 300, 400], "forward": {"rev-vdW-DF2_zero_point_change_to_the_top_eV": -0.03, "rev-vdW-DF2_prefactor_over_the_top_at_300_°C_per_s": "3.9e+12", "log10_rate_constant_per_s": {"rev-vdW-DF2": [4.3, 5.8, 6.8], "r²SCAN+rVV10": [3.3, 5.0, 6.1], "optB88-vdW": [4.1, 5.6, 6.6], "RPBE": [3.3, 4.9, 6.1], "range": [1.0, 0.9, 0.7], "range_without_RPBE": [1.0, 0.8, 0.7]}}, "backward": {"rev-vdW-DF2_zero_point_change_to_the_top_eV": -0.02, "rev-vdW-DF2_prefactor_over_the_top_at_300_°C_per_s": "1.1e+13", "log10_rate_constant_per_s": {"rev-vdW-DF2": [5.6, 6.9, 7.9], "r²SCAN+rVV10": [1.9, 3.9, 5.3], "optB88-vdW": [7.1, 8.2, 8.9], "RPBE": [4.1, 5.7, 6.8], "range": [5.2, 4.3, 3.6], "range_without_RPBE": [5.2, 4.3, 3.6]}}}, "in_rev-vdW-DF2": {"apart": {"SiClF*": "Si to 1 Co and 1 Si", "Cl*": "Cl to 1 Co and 1 Si", "SiF*": "Si to 3 Co and 4 Si"}, "along_the_path": {"before": {"eV_against_the_top_on_the_structures_mesh": -0.79, "parting_Si2–Cl3_Å": 2.07, "bonded": "Si to 1 Co and 1 Si"}, "top": {"eV_against_the_top_on_the_structures_mesh": 0.0, "parting_Si2–Cl3_Å": 2.8, "bonded": "Si to 1 Co and 2 Si; Cl to 1 Si"}, "after": {"eV_against_the_top_on_the_structures_mesh": -0.17, "parting_Si2–Cl3_Å": 3.92, "bonded": "Si to 1 Co and 2 Si; Cl to 1 Si"}}, "at_the_top": {"bonds_to_the_slab_Å": {"Si2–Co(s)": [2.24], "Si2–Si(s)": [2.4, 2.41], "Cl3–Si(s)": [2.23]}, "own_bonds_Å": {"F1–Si2": 1.6}, "bader_charge_e": -0.44, "bader_charges_e": {"F1": -0.85, "Si2": 1.06, "Cl3": -0.65}, "work_function_eV": {"clean": 5.15, "with_it": 5.29}, "d_band_centre_of_the_bonded_atoms_when_clean_eV": -1.26, "largest_move_of_a_slab_atom_Å": 0.13, "wavenumbers_cm-1": "91i 77 80 108 149 214 220 260 854", "structure_Å": "F1 0.00 0.00 2.91; Si2 0.00 -0.54 1.40; Cl3 0.00 -3.25 2.12; Co(s) 0.00 0.40 -0.64; Si(s) -1.98 -0.79 0.07; Si(s) 1.98 -0.79 0.07; Si(s) 0.00 -3.97 0.02"}}, "run_times": ["a search for a fragment's poses with the learned potential PET-MAD (111 atoms): 593 s on 16 vCPUs (AMD EPYC).", "a search for a step's saddles with the learned potential PET-MAD (111 atoms): 1,533 s on 16 vCPUs (AMD EPYC).", "rev-vdW-DF2 search for a saddle and its ends in our DFT code, with the learned potential PET-MAD choosing the steps, 2 runs (111 atoms): 2,096 to 2,717 s each on 16 vCPUs (Intel Xeon).", "rev-vdW-DF2 relaxation of a slab in our DFT code (108 atoms): 32 s on 16 vCPUs (AMD EPYC).", "rev-vdW-DF2 single point on a slab in our DFT code, with a search for lower electronic states, 3 runs (108 to 111 atoms): 19 to 245 s each on 16 vCPUs (AMD EPYC).", "r²SCAN+rVV10 single point on a slab in our DFT code, with a search for lower electronic states, 2 runs (108 to 111 atoms): 115 to 369 s each on 16 vCPUs (AMD EPYC, Intel Xeon).", "optB88-vdW single point on a slab in our DFT code, with a search for lower electronic states, 2 runs (108 to 111 atoms): 45 to 63 s each on 16 vCPUs (AMD EPYC).", "RPBE single point on a slab in our DFT code, with a search for lower electronic states, 2 runs (108 to 111 atoms): 34 to 40 s each on 16 vCPUs (AMD EPYC).", "searches for saddles and their ends with a learned potential, and not DFT (111 atoms): 25 s on one shared H100.", "rev-vdW-DF2 force constants of an adsorbate by finite differences in our DFT code (111 atoms): 350 s on 16 vCPUs (Intel Xeon)."]}